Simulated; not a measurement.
{"formula": "FeSbO2", "space_group": "R-3m", "property": "altermagnetism and spin splitting", "method": {"name": "r²SCAN+U (U = 2.5 eV on Fe)", "program": "dft", "known_error": "Its classing of a given order agreed with a second analysis for all 137 antiferromagnets in our tests, so it is as sure as the calculated order and structure."}, "notes": ["These values belong to the calculated collinear order, which may well not be the real one, and another order would have others.", "The values leave out spin–orbit coupling.", "The remaining notes are on the crystal's structure and ground state.", "A non-collinear magnetic order, of which none was calculated, may be lower.", "r²SCAN+U can choose the wrong magnetic order, or give one to a crystal that really has none."], "caution": "The crystal's structure or ground state is in some doubt; see the notes after the results.", "values": {"is_altermagnet": false, "largest_spin_moment_within_a_sphere_μB": 3.87}, "structure": {"cell": {"a": 3.149, "c": 19.231}, "sites": [["Fe", "3a", 0, 0, 0], ["Sb", "3b", 0, 0, 0.5], ["O", "6c", 0, 0, 0.3866]], "relaxed_in": "r²SCAN+U (U = 2.5 eV on Fe)", "starting_structure": "a calculated one from the Alexandria database"}, "ground_state": {"method": "r²SCAN+U", "program": "dft", "energy_above_hull_meV_per_atom": 191, "magnetic_order": "antiferromagnetic"}, "notes_on_the_results": {"notes": ["In the calculated order, spins are parallel out to 6.30 Å, and opposed in all of the Fe–Fe pairs at 6.66 Å and in all at 7.37 Å. The real crystal's pattern can be another.", "It isn't an altermagnet, since a translation takes one spin's atoms to the other's, which makes the two spins' bands the same at every k-point. None of the orders that were searched is one.", "The remaining notes are on the crystal's structure and ground state.", "The crystal comes out as a metal with its U, which suits insulators: a U favours moments, and an order of charges or orbitals that would open a gap can be missed."]}}